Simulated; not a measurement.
{"formula": "Si(CN2)2", "space_group": "Pn-3m", "property": "point defect", "of": {"defect": "N on Si's site"}, "method": {"name": "r²SCAN supercell at one k-point, searched from several starting structures in PBEsol, corrected for its size, and set against HSE06's band edges", "program": "VASP 6.6.1, with our DFT code for the band edges and the permittivity, and pydefect 0.10.1 for the correction", "known_error": "This sort of defect wasn't checked systematically, but donors' levels deeper than 0.1 eV were 0.4 eV from measured ones on average, and anion vacancies' 0.6 eV; formation energies were 0.5 eV off for Schottky and Frenkel pairs, nearly all in halides, and a like calculation of neutral oxygen vacancies was 0.8 eV off."}, "notes": ["The remaining notes are on the crystal's structure and ground state.", "The gap in r²SCAN is typically 20 to 30% too narrow, by our tests."], "caution": "Some of these results are doubtful; see the notes after them.", "structure": {"origin_choice": 2, "cell": {"a": 6.641}, "sites": [["Si", "2a", 0.25, 0.25, 0.25], ["C", "4b", 0, 0, 0], ["N", "8e", 0.1043, 0.1043, 0.1043]], "relaxed_in": "r²SCAN", "starting_structure": "a calculated one from the Materials Project"}, "values": {"stable_charges": null, "transition_levels": null, "formation_energy_with_fermi_level_at_valence_band_top_eV": null, "formation_energy_with_fermi_level_in_mid_gap_eV": null}, "ground_state": {"method": "r²SCAN", "program": "our DFT code", "energy_above_hull_meV_per_atom": 222, "magnetic_order": "none"}, "notes_on_the_results": {"notes": ["The perfect crystal gains by a distortion that a defect or a carrier set off in another calculation, so it is probably unstable at 0 K, and these numbers are for the undistorted form.", "Charges from +1 to −3 were calculated, in a supercell of 56 atoms whose images lie 11.5 Å apart. There, at one mean-value k-point, away from Γ, VASP relaxed 14 defect structures with PBEsol, and then, with r²SCAN, the best at each charge that the defect held. A relaxation stops, often at its first step in the second functional, once it is predicted to gain under 4 meV more in the first or 8 meV in the second, and that gain is counted. One that runs out of steps may have up to 50 meV left. The size correction (after Kumagai and Oba) uses a static permittivity of 4.5.", "The band edges are HSE06's, by our DFT code, 5.6 eV apart. Aligned by the mean electrostatic potential, HSE06's valence-band top lies 0.55 eV below r²SCAN's, and its conduction-band bottom 0.19 eV above r²SCAN's, whose gap is 4.82 eV with the supercell's settings. Unless it is said below, a deep level stays put while those edges move, so its depth changes by that edge's shift.", "The defect's levels aren't settled, since at a charge of +1, 0 and −3 the whole cell rearranged. Started from the same rearrangement, the perfect supercell gains nothing that matters in PBEsol, so the rearrangement is the defect's own, and reaches too far for this cell.", "The study goes on without counting those runs of the defect, so none of the numbers below is settled. That leaves no calculated state at a charge of +1, 0 and −3, though one there may be stable. It may lie far lower, so any formation energy below may be far too high, and any charge beyond those that were calculated is a guess. As the Fermi level rises through the gap, the defect's charge goes from 0 to −1, then −2. (0/−1) isn't settled: at a charge of 0, a state that holds its hole may be missing. (−1/−2) lies 4.73 eV above the valence-band top and 0.83 eV below the conduction-band bottom. It isn't known whether the defect can turn positive.", "At a charge of −1, it has 3 N at 1.42 Å, where Si had 4 N at 1.68 Å (of which 1 N is now 3.19 Å away), and lies 1.1 Å off the site, and 3 N atoms have moved 1.3 Å off their sites. At a charge of −2, with one unpaired electron and 74% of the atoms' spin on one N and three C, it has 3 N at 1.47 to 1.53 Å, where Si had 4 N at 1.68 Å (of which 1 N is now 4.99 Å away), and lies 2.0 Å off the site, and one N atom has moved 1.9 Å away from the defect's site.", "Formation energy, not settled: 7.17 eV with the Fermi level in mid-gap (9.71 eV or less at the valence-band top and 3.56 eV at the conduction-band bottom), with chemical potentials, counted from the elements at 0 K, of 0.00 eV for N and −2.99 eV for Si, in equilibrium with elemental C and solid Si₃N₄ from the Materials Project. By these energies the crystal can't form from N₂ at 1000 K and 1 bar (−1.03 eV for N), so, of the growths that its competing phases allow, the one that needs the least of that gas is taken, whether or not it is the best. These energies put the crystal 216 meV per atom above its competing phases of other formulas, so it is taken as level with them, which narrows the chemical potentials' range or fixes them.", "At a charge of −2 the defect can capture a hole from the valence-band top, which frees 4.73 eV. Its luminescence isn't settled, since its levels aren't, so these numbers are only for information. The atoms then rearrange, by 7.7 amu^½ Å in mass-weighted distance, and give 0.49 eV to phonons, so the emission peaks at 4.25 eV. Of that relaxation, 0.26 eV is the correction for the cell's size, mostly for the ions' polarisation beyond it. The motion and its forces are only those within the cell. An atom moves by 1.5 Å or more, so that distance is too long if a like site lies nearer. By the forces that set off that motion, the phonons' mean energy is 215 meV, and so the Huang–Rhys factor is 2.3. That makes the band 0.76 eV wide at half its height in the cold, and 0.76 eV at 300 K. The two states' parabolas cross 9.3 eV up, which is the classical barrier to capture without light. Any error in HSE06's gap passes into these energies.", "At a charge of +1, 0, −1 and −3 at least one starting structure didn't settle, or rearranged the whole cell, and is left out. Not every starting structure settled in the search for a distortion that traps a hole at a charge of −1, so a lower state at a charge of 0 may have been missed.", "These further numbers aren't settled. States at a charge of +1, 0 and −3 aren't counted, since the whole cell rearranged. If they are counted, then by r²SCAN's own states, at +1, 0, −1, −2 and −3, (+1/0) lies 1.33 eV above the valence-band top, (0/−1) lies 2.45 eV above the valence-band top and (−1/−3) lies 2.10 eV below the conduction-band bottom.", "At a charge of −2 it has moved so far that it is really an interstitial beside a vacancy. Only the nearest neighbours are listed, so longer bonds may be left out."]}, "run_times": {"this_property": ["Our DFT code, r²SCAN single point (14 atoms, 32 k-points): 8 s on 4 vCPUs (Intel Xeon Platinum 8375C).", "Our DFT code, HSE06 single point with band energies (14 atoms, 3×3×3 k-mesh, bands at 5 k-points): 19 s on 16 vCPUs (AMD EPYC).", "Our DFT code, r²SCAN single point with band energies (14 atoms, 54 k-points, bands at 4 k-points): 4 s on 4 vCPUs (Intel Xeon 6975P-C).", "Our DFT code, r²SCAN DFPT Γ-point phonons, permittivity and Born charges with their ground state (14 atoms, 32 k-points, further k-points of its own for the field's response): 32 s on 4 vCPUs (Intel Xeon 6975P-C).", "pydefect, finite-size charge corrections, 25 runs: 1 to 3 s each on 4 vCPUs (AMD EPYC), summing to 50 s.", "Its runs, timed or not, include those on the perfect crystal, and any on an element, but not those behind its hull of competing phases."]}}